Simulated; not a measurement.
{"formula": "BaTi3Nb4O17", "space_group": "Cmcm", "property": "band gap", "method": {"name": "HSE06, without phonons or spin–orbit coupling, but for the values that name the coupling", "program": "dft", "known_error": "In our tests on 25 oxides of early transition metals to which it gave 2 to 4 eV, HSE06 missed the measured gap, mostly an edge of absorption, by 0.4 eV on average, and was usually too wide."}, "notes": ["HSE06's band edges were sought on its k-mesh, at points where the ground state's bands lie at or near their edges, and where its own levels pointed to a narrower gap. So a place that symmetry doesn't fix is usually taken from those bands, and is only rough.", "Coordinates of k are in the reciprocal axes of the conventional cell."], "values": {"band_gap_eV": 3.84, "gap_type": "indirect", "valence_top_at": "Γ", "conduction_bottom_at": "zone-boundary point k = (0.5, 0.5, 0)", "least_direct_gap_eV": 3.99, "least_direct_gap_at": "near k = (0, 0.25, 0)", "band_gap_with_spin_orbit_eV": 3.84}, "structure": {"cell": {"a": 6.643, "b": 8.989, "c": 21.179}, "sites": [["Ba", "4c", 0, 0.476, 0.25], ["Ti", "4a", 0, 0, 0], ["Ti", "8f", 0, 0.3868, 0.5563], ["Nb", "8f", 0, 0.1557, 0.6596], ["Nb", "8f", 0, 0.2355, 0.1052], ["O", "4c", 0, 0.7973, 0.25], ["O", "8f", 0, 0.0482, 0.1633], ["O", "8f", 0, 0.1674, 0.5628], ["O", "8f", 0, 0.3849, 0.6398], ["O", "8f", 0, 0.394, 0.043], ["O", "16h", 0.1949, 0.1115, 0.0506], ["O", "16h", 0.2034, 0.3181, 0.158]], "relaxed_in": "r²SCAN", "starting_structure": "a calculated one from the Open Quantum Materials Database"}, "ground_state": {"method": "r²SCAN", "program": "dft", "energy_above_hull_meV_per_atom": 15, "band_gap_eV": 2.71, "magnetic_order": "none"}, "notes_on_the_results": {"notes": ["Spin–orbit coupling doesn't change the gap in r²SCAN on this structure, and so is taken not to change HSE06's."]}, "run_times": {"this_property": ["HSE06 single point with band energies (50 atoms, 16 k-points, bands at 4 k-points): 73 s on 32 vCPUs (AMD EPYC).", "r²SCAN+SOC single point with band energies (50 atoms, 16 k-points, with a search for the band edges over many further k-points): 56 s on 16 vCPUs (AMD EPYC).", "Together these used 54 vCPU-minutes.", "Of these, the runs added for a study of the band edges with spin–orbit coupling (methods run: r²SCAN+SOC) used 15 vCPU-minutes.", "A calculation may also rest on runs that weren't added for it."]}}